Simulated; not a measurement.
{"formula": "Tl2Pt(CN)4", "space_group": "P2_1/c", "property": "lattice thermal conductivity", "of": {"temperature_K": 300}, "method": {"name": "the phonons' Boltzmann equation by relaxation times, with three-phonon and isotope scattering, and wave-like tunnelling between branches, on forces from r²SCAN", "program": "The DFT code and phono3py 4.13, with our own scripts for the force constants", "known_error": "In our tests near 300 K, some in PBEsol, crystals that were too anharmonic for this method or had imaginary modes came out at 0.3 to 4 times the measured value."}, "notes": ["Wavevectors q are in the reciprocal axes of the conventional cell.", "The vibrations are calculated without spin–orbit coupling, which can shift them with such heavy atoms.", "The remaining notes are on the crystal's structure and ground state.", "The gap in r²SCAN is typically 20 to 30% too narrow, by our tests.", "With spin–orbit coupling a gap in r²SCAN is usually too narrow, so it needn't be nearer the real one than the gap without."], "caution": "Some of these results are doubtful; see the notes after them.", "values": {"conductivity_W_per_m_K": null}, "structure": {"cell": {"a": 6.394, "b": 7.329, "c": 9.937, "beta": 112.23}, "sites": [["Tl", "4e", 0.3088, 0.1482, 0.5801], ["Pt", "2a", 0, 0, 0], ["C", "4e", 0.005, 0.4997, 0.7009], ["C", "4e", 0.2674, 0.663, 0.5636], ["N", "4e", 0.0084, 0.0005, 0.3187], ["N", "4e", 0.4238, 0.7405, 0.1029]], "relaxed_in": "r²SCAN", "starting_structure": "a measured one from the Crystallography Open Database"}, "ground_state": {"method": "r²SCAN", "program": "dft", "energy_above_hull_meV_per_atom": 175, "magnetic_order": "none"}, "notes_on_the_results": {"notes": ["The conductivity isn't settled, since the fitted force constants give imaginary phonons, among them one of 4i cm⁻¹ at q = (5/12, 0, −1/3) (in the Brillouin zone of P2_1/c), with 58% of its kinetic energy on Tl, 19% on Pt and 14% on N, which may be the fit's error or a real instability.", "With the imaginary modes simply left out, phono3py gives 0.62 W/(m K) at 300 K, as a mean over directions, with principal values from 0.43 to 0.91. That is by relaxation times and tunnelling, and without four-phonon scattering. It may be far off, and counts as no value. In our test in DFT, five real crystals with modes of up to 110i cm⁻¹ came out at 0.3 to 1.9 times their measured conductivities.", "In its harmonic spectrum, by frozen waves, a mode at Γ or on the zone's boundary is too soft, beside the calculation's noise, to be sure of its frequency or that it's real."]}, "run_times": {"this_property": ["Drawing of randomly displaced supercells: 2 s on 4 vCPUs (Intel Xeon).", "r²SCAN single point, 66 runs: from 5 s (66 atoms, 4 k-points) to 42 s (110 atoms, 6 k-points) on 16 vCPUs, summing to 12 min.", "r²SCAN single point, 8 runs (66 atoms, 2 k-points): 10 to 21 s each on 4 vCPUs, summing to 2.4 min.", "r²SCAN DFPT permittivity and Born charges with their ground state (22 atoms, 40 k-points, further k-points of its own for the field's response): 21 s on 16 vCPUs (AMD EPYC).", "phono3py, harmonic phonons, after a fit of force constants to given forces (22 atoms, 315 q-points): 3.4 min on 16 vCPUs (AMD EPYC).", "phono3py, phonon Boltzmann transport by relaxation times with three-phonon scattering, after a fit of force constants to given forces (22 atoms, 315 q-points): 7.1 min on 16 vCPUs (AMD EPYC).", "Together these used 6.2 vCPU-hours."]}}